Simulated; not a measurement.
{"material": "amorphous Fe₇₁B₂₃Ge₆", "nominal_atomic_percent": {"B": 23.0, "Fe": 71.0, "Ge": 6.0}, "how_its_cells_were_made": "The learned potential PET-OMat-S 1.0 cooled 4 melts of about 100 atoms (starting temperature 2400 K) at 65 to 66 K/ps, with its pressure corrected to DFT's, to 45% of their starting temperature, and then to 300 K in a few ps. VASP, in r²SCAN at one k-point, with collinear spin from a ferromagnetic start, then relaxed each glass's atoms and volume at 0 K. So fast a quench leaves more disorder than a real glass has, and the composition may really crystallise or unmix.", "cell": "Number 1 of 4. One cell's values scatter about the glass's.", "atoms_in_the_cell": {"B": 22, "Fe": 69, "Ge": 6}, "structure": {"method": "A learned potential's quench, relaxed in r²SCAN by VASP.", "cubic_cell_side_angstrom": 10.08, "positions_angstrom": {"B": [[8.87, 1.23, 8.83], [0.41, 5.26, 6.47], [5.73, 1.87, 3.13], [6.43, 9.7, 10.02], [0.8, 6.95, 6.3], [10.02, 4.35, 7.9], [4.65, 5.74, 7.0], [5.84, 8.89, 8.54], [8.58, 9.39, 2.1], [0.87, 4.34, 4.98], [4.12, 7.29, 6.39], [4.72, 4.18, 0.03], [8.08, 7.37, 5.63], [1.19, 1.11, 2.59], [4.43, 4.88, 3.14], [6.49, 0.94, 6.18], [3.1, 6.08, 3.64], [5.08, 1.62, 7.03], [7.36, 6.21, 0.93], [0.22, 7.06, 2.69], [3.22, 9.75, 5.64], [6.1, 4.95, 6.26]], "Fe": [[10.06, 9.8, 8.19], [9.64, 6.12, 4.78], [6.75, 8.21, 1.59], [1.2, 6.11, 8.23], [6.24, 7.12, 6.58], [2.91, 3.98, 4.29], [7.68, 8.77, 7.4], [9.18, 1.38, 2.23], [3.11, 4.87, 1.49], [8.7, 8.04, 3.64], [8.25, 5.66, 7.11], [8.73, 0.99, 6.55], [8.83, 5.41, 9.55], [4.47, 7.32, 8.36], [3.28, 1.79, 5.56], [6.12, 5.03, 8.37], [9.02, 7.52, 1.07], [8.54, 9.66, 0.07], [3.29, 2.56, 0.28], [3.39, 1.94, 2.98], [1.24, 5.36, 3.2], [4.57, 6.92, 2.46], [6.38, 5.45, 2.67], [7.01, 7.36, 9.31], [1.02, 2.17, 4.53], [7.35, 9.43, 5.19], [6.84, 0.82, 8.22], [3.13, 2.16, 7.93], [7.43, 1.7, 0.37], [1.22, 7.91, 4.39], [0.49, 9.24, 2.16], [4.83, 5.83, 4.88], [6.9, 4.2, 0.46], [7.03, 0.24, 2.93], [9.69, 8.58, 6.07], [7.55, 4.83, 4.72], [2.32, 9.99, 3.84], [9.67, 0.18, 4.21], [5.48, 2.74, 8.92], [5.45, 3.45, 4.44], [7.62, 1.94, 4.58], [5.08, 0.6, 4.62], [1.31, 0.33, 6.18], [1.42, 3.05, 1.91], [8.78, 5.53, 2.34], [0.84, 5.88, 0.88], [0.55, 1.26, 0.27], [5.05, 3.38, 1.86], [2.65, 0.28, 1.21], [4.92, 9.4, 6.73], [0.46, 2.16, 7.92], [2.52, 5.92, 5.79], [4.64, 8.54, 0.35], [8.33, 3.19, 8.52], [9.49, 3.62, 3.57], [4.36, 3.76, 6.62], [2.3, 8.29, 6.97], [7.36, 3.12, 2.56], [1.22, 3.83, 9.51], [1.81, 3.75, 6.78], [1.14, 8.55, 10.07], [2.33, 7.64, 2.2], [3.45, 4.81, 8.63], [5.24, 1.02, 1.25], [9.27, 3.5, 6.05], [3.74, 8.05, 4.59], [6.8, 3.05, 6.69], [4.6, 0.45, 9.04], [5.27, 6.1, 0.41]], "Ge": [[2.86, 6.82, 10.0], [9.39, 7.59, 8.71], [4.39, 9.33, 2.64], [2.23, 0.18, 8.76], [9.29, 3.49, 0.93], [6.31, 7.56, 4.07]]}}, "density": {"method": "The volume that VASP's r²SCAN gave after the learned potential's quench.", "known_error": "Against 31 measured amorphous metals it was 3% high on average, and its root-mean-square error in a change was 9%.", "g_per_cm3": 7.34}}